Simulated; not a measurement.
{"formula": "BaPdBi2", "space_group": "Cmcm", "property": "electric field gradients and quadrupole couplings", "method": {"name": "r²SCAN+rVV10", "program": "our DFT code", "known_error": "In our tests on 74 crystals, 83 quadrupole couplings of various elements lay typically 10% from the measured ones, and within 25% four times in five, though small ones can be far off."}, "notes": ["The gradients are for atoms at rest. Vzz is the tensor's principal value of largest size. A coupling is the size of eQVzz/h, for the isotope's tabulated quadrupole moment Q (Stone, IAEA, INDC(NDS)-0833, 2021, and for Bi arXiv:2503.19488). A site's number counts its element's sites in the structure's order. The gradients are calculated with harder PAW data than usual, which can change the gradients at elements other than Bi by about a tenth.", "Spin–orbit coupling is left out, which can move the gradients at and beside Bi. In our tests it moved some heavy elements' by next to nothing, and Bi's in Bi₂Se₃ by over half.", "The gradient at Pd is what is left of large parts that cancel. In our repeats of gradients over 0.3 × 10²¹ V/m² that passed our other checks, our DFT code's and VASP's sizes differed by over a quarter at 3 of 36 sites of Pd and 12 of 55 of Pt."], "caution": "Some of these results are doubtful; see the notes after them.", "structure": {"cell": {"a": 5.007, "b": 19.07, "c": 5.115}, "sites": [["Ba", "4c", 0, 0.1072, 0.25], ["Pd", "4c", 0, 0.3127, 0.25], ["Bi", "4c", 0, 0.4552, 0.25], ["Bi", "4c", 0, 0.7483, 0.25]], "relaxed_in": "r²SCAN+rVV10", "starting_structure": "a calculated one from the Alexandria database"}, "values": {"sites": {"Ba": {"Vzz_1e21_V_per_m2": 0.7, "asymmetry": 0.03, "isotope": "137Ba", "quadrupole_coupling_size_MHz": 3.98, "highest_NQR_line_MHz": 1.99}, "Pd": {"Vzz_1e21_V_per_m2": -1.85, "asymmetry": 0.06, "isotope": "105Pd", "quadrupole_coupling_size_MHz": 29.5, "highest_NQR_line_MHz": 8.83}, "Bi1": {"Vzz_1e21_V_per_m2": -61.4, "asymmetry": 0.96, "Vzz_axis": "along a", "isotope": "209Bi", "quadrupole_coupling_size_MHz": 626, "highest_NQR_line_MHz": 96.1}, "Bi2": {"Vzz_1e21_V_per_m2": -42.1, "asymmetry": 0.08, "Vzz_axis": "along b", "isotope": "209Bi", "quadrupole_coupling_size_MHz": 429, "highest_NQR_line_MHz": 71.5}}}, "ground_state": {"method": "r²SCAN+rVV10", "program": "our DFT code", "energy_above_hull_meV_per_atom": 0, "magnetic_order": "none"}, "notes_on_the_results": {"notes": ["By Löwdin's projections, Bi1's p orbital along the axis of Vzz holds 1.35 electrons, and the two across it 1.03 each on average; Bi2's p orbital along the axis of Vzz holds 1.25 electrons, and the two across it 1.04 each on average. These counts move charge from anions to cations, so they compare only between sites with like neighbours, and to about 0.03 electron. In our tests such counts followed large changes of a gradient, but not always those of about 10%.", "At Ba and Pd, a coarser mesh of k-points may change the gradient by up to a quarter, or by 0.04 × 10²¹ V/m² where it is small.", "Where the asymmetry is near 1, Vzz's sign and axis say little."]}, "run_times": {"this_property": ["Our DFT code, r²SCAN+rVV10 single point with electric field gradients, 2 runs (8 atoms, 800 eV cutoff): 58 s (800 k-points) and 95 s (1,728 k-points) on 16 vCPUs (AMD EPYC).", "Our DFT code, r²SCAN+rVV10 single point (8 atoms, 384 k-points): 14 s on 16 vCPUs (AMD EPYC).", "Together these used 45 vCPU-minutes."]}}